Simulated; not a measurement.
{"formula": "SmTbY2N4", "space_group": "P2/m", "property": "relaxed structure and formation energy", "method": {"name": "r²SCAN", "program": "our DFT code", "known_error": "On compounds of trivalent lanthanides with 4f in the core in our tests, it missed measured volumes by 1.5% and five formation enthalpies by 0.1 eV per atom on average. Its competing phases and elements may have used any of our builds. Put on one zero, their energies agreed within 0.13 meV per atom in nine of ten, but about one magnetic run in fifty ended in another state."}, "notes": ["A learned potential took the relaxation's first steps, and DFT finished it. No distortion of lower symmetry was looked for, except any that an order of spins or orbitals brings, so the crystal may be unstable against one.", "The hull is built from a list of measured and predicted phases of these elements, in the same method. Most of those were relaxed by a learned potential and then loosely by DFT, which in a few left the potential's cell as it was.", "A label such as Y1 counts that element's sites, in the structure's order.", "Our list of phases has no other structure of this formula, so none was compared.", "Sm and Tb are calculated as trivalent, with their 4f electrons held in the core, so those moments and levels are left out. Their PAW files are pslibrary's, regenerated with an added f projector that was set by agreement with VASP.", "Holding 4f in the core leaves false steps in formation energy from one lanthanide to the next. The energy above the hull mostly cancels these steps. A frozen 4f shell overstates the lanthanides' contraction. In our r²SCAN tests against measured cells, insulators' volumes were typically 2% too large with Pr or Nd and 1 to 2% too small with Dy to Tm, against 0.5% too large with Y, La or Lu. Sm's empty 4f level may really lie below the conduction band, and narrow the gap."], "caution": "Some of these results are doubtful; see the notes after them.", "values": {"formation_energy_eV_per_atom": -1.893, "energy_above_hull_meV_per_atom": 7, "band_gap_eV": 0.39, "gap_is_direct": true, "least_direct_gap_eV": 0.39, "density_g_per_cm3": 7.46, "volume_Å3_per_atom": 15.11, "magnetic_order_without_4f_moments": "none", "dimensions_of_bonding": 3, "is_polar": false, "nearest_neighbours_Å": {"Y–N": 2.45, "Tb–N": 2.48, "Sm–N": 2.49}, "neighbours": {"Sm": "6 N at 2.49 Å, 2 Sm at 3.50 Å, 4 Tb at 3.50 Å and 6 Y at 3.50 Å [SmN₆ octahedron]", "Tb": "6 N at 2.48 Å, 2 Tb at 3.50 Å, 4 Sm at 3.50 Å and 6 Y at 3.50 Å [TbN₆ octahedron]", "Y1": "6 N at 2.47 Å, 6 Y at 3.50 Å, 4 Sm at 3.50 Å and 2 Tb at 3.50 Å [YN₆ octahedron]", "Y2": "6 N at 2.45 Å, 6 Y at 3.50 Å, 4 Tb at 3.50 Å and 2 Sm at 3.50 Å [YN₆ octahedron]", "N1": "3 Y (1 at 2.45 and 2 at 2.47 Å), 2 Tb at 2.48 Å and 1 Sm at 2.49 Å", "N2": "3 Y (2 at 2.45 and 1 at 2.47 Å), 1 Tb at 2.48 Å and 2 Sm at 2.49 Å"}, "lowest_mixture_of_other_formulas": [{"formula": "TbY5N6", "space_group": "C2/m", "share_of_atoms": 0.562, "formation_energy_eV_per_atom": -1.955, "structure_is_from": "Alexandria"}, {"formula": "SmN", "space_group": "Fm-3m", "share_of_atoms": 0.25, "formation_energy_eV_per_atom": -1.745, "structure_is_from": "the Materials Project"}, {"formula": "Tb5YN6", "space_group": "C2/m", "share_of_atoms": 0.188, "formation_energy_eV_per_atom": -1.942, "structure_is_from": "Alexandria"}], "energy_above_that_mixture_meV_per_atom": 7}, "structure": {"cell": {"a": 6.056, "b": 3.496, "c": 6.055, "beta": 109.46}, "sites": [["Sm", "1a", 0, 0, 0], ["Tb", "1f", 0, 0.5, 0.5], ["Y", "1e", 0.5, 0.5, 0], ["Y", "1g", 0.5, 0, 0.5], ["N", "2m", 0.2529, 0, 0.7485], ["N", "2n", 0.2548, 0.5, 0.2541]], "relaxed_in": "r²SCAN", "before_relaxation": {"source": "a calculated one from the Alexandria database", "space_group": "P2/m", "cell": {"a": 6.081, "b": 3.512, "c": 6.081, "beta": 109.44}, "sites": [["Sm", "1a", 0, 0, 0], ["Tb", "1f", 0, 0.5, 0.5], ["Y", "1e", 0.5, 0.5, 0], ["Y", "1g", 0.5, 0, 0.5], ["N", "2m", 0.2523, 0, 0.7483], ["N", "2n", 0.2543, 0.5, 0.2539]]}}, "notes_on_the_results": {"notes": ["With a gap as narrow as this crystal's, r²SCAN can put the wrong valley lowest, as it does in Ge.", "Through its 6 N, Sm shares edges with 2 Sm, 4 Tb and 6 Y, and corners with 6 Y. Through its 6 N, Tb shares edges with 4 Sm, 2 Tb and 6 Y, and corners with 6 Y. Through its 6 N, Y1 shares edges with 4 Sm, 2 Tb and 6 Y, and corners with 6 Tb. Through its 6 N, Y2 shares edges with 2 Sm, 4 Tb and 6 Y, and corners with 6 Sm.", "The formation energy is relative to rhombohedral Sm, hcp Tb (taken without spin, though weak 5d moments would lower that metal by about 20 meV per atom in r²SCAN with 4f frozen), hcp Y (ferromagnetic in r²SCAN, unlike the real metal; the moments lower that metal by about 40 meV per Y atom) and N₂ molecules.", "No moments survive from a start with parallel spins.", "The band gap is direct, at Γ. The conduction bands are as low at the zone-boundary point k = (0.5, 0.5, −0.5), to within 0.01 eV. Here k is in the reciprocal axes of the conventional cell.", "In r²SCAN, a gap as narrow as this crystal's is often half the real one, or less."]}, "run_times": {"relaxation_and_ground_state": ["The learned potential PET-OMat, first guess at the structure, which DFT may not use (8 atoms): 7 s on 4 vCPUs (AMD EPYC).", "Our DFT code, r²SCAN single point, 5 runs (8 atoms): from 10 s (96 k-points, light settings) to 21 s (324 k-points) on 4 vCPUs (Intel Xeon), summing to 74 s.", "Our DFT code, r²SCAN relaxation (8 atoms, 144 k-points, 6 steps): 12 s on 4 vCPUs (Intel Xeon).", "Our DFT code, r²SCAN single point with band energies (8 atoms, 225 k-points, bands at 311 k-points): 11 s on 16 vCPUs (Intel Xeon).", "Our DFT code, r²SCAN single point with band energies (8 atoms, 225 k-points, bands at 23 k-points): 15 s on 4 vCPUs (Intel Xeon).", "Together these used 10 vCPU-minutes."]}}